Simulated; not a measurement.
{"formula": "Pd14GaSn", "space_group": "P4/mmm", "property": "relaxed structure and formation energy", "method": {"name": "r²SCAN", "program": "dft", "known_error": "On alloys and other crystals with few anions or none in our tests, it missed measured formation enthalpies by 0.05 eV per atom and volumes by 1.5% on average. Its competing phases and elements may have used any of our builds. Put on one zero, their energies agreed within 0.13 meV per atom in nine of ten, but about one magnetic run in fifty ended in another state."}, "notes": ["A learned potential took the relaxation's first steps, and DFT finished it. No distortion of lower symmetry was looked for, except any that an order of spins or orbitals brings, so the crystal may be unstable against one.", "The values with spin–orbit coupling rest on a further run, with no atom moved. All the others leave it out.", "The hull is built from a list of measured and predicted phases of these elements, in the same method. Most of those were relaxed by a learned potential and then loosely by DFT, which in a few left the potential's cell as it was.", "In our tests the cohesive energies of 22 transition metals missed by 0.4 eV per atom on average, and a compound carries its elements' errors in proportion.", "The states at the Fermi level are averaged over about 0.1 eV.", "A label such as Pd1 counts that element's sites, in the structure's order.", "The formation energy is relative to fcc Pd (ferromagnetic in r²SCAN, unlike the real metal; the moments lower that metal by about 10 meV per Pd atom), α-Ga and grey Sn.", "Our list of phases has no other structure of this formula, so none was compared.", "r²SCAN puts grey tin, the reference for Sn, about 0.1 eV per atom too far below white tin, the metal (against the real difference in Mehl et al., arXiv:2010.07168). So a metal's formation energy can be about 0.1 eV too high for each Sn atom, as our fit to measured intermetallics also finds, with a wide scatter. That changes its energy above the hull only where elemental Sn is a competing phase."], "structure": {"cell": {"a": 5.632, "c": 7.624}, "sites": [["Pd", "1a", 0, 0, 0], ["Pd", "1c", 0.5, 0.5, 0], ["Pd", "2e", 0, 0.5, 0.5], ["Pd", "2f", 0, 0.5, 0], ["Pd", "8r", 0.2471, 0.2471, 0.2538], ["Ga", "1b", 0, 0, 0.5], ["Sn", "1d", 0.5, 0.5, 0.5]], "relaxed_in": "r²SCAN", "before_relaxation": {"source": "a calculated one from the Alexandria database", "space_group": "P4/mmm", "cell": {"a": 5.718, "c": 7.616}, "sites": [["Pd", "1a", 0, 0, 0], ["Pd", "1c", 0.5, 0.5, 0], ["Pd", "2e", 0, 0.5, 0.5], ["Pd", "2f", 0, 0.5, 0], ["Pd", "8r", 0.2471, 0.2471, 0.2537], ["Ga", "1b", 0, 0, 0.5], ["Sn", "1d", 0.5, 0.5, 0.5]]}}, "values": {"formation_energy_eV_per_atom": -0.249, "energy_above_hull_meV_per_atom": 19, "cohesive_energy_eV_per_atom": 4.22, "band_gap_eV": 0.0, "states_at_fermi_level_per_eV_per_atom": 0.87, "unenhanced_sommerfeld_coefficient_mJ_per_K2_per_mol_of_atoms": 2.06, "density_g_per_cm3": 11.52, "volume_Å3_per_atom": 15.12, "magnetic_order": "none", "formation_energy_with_spin_orbit_eV_per_atom": -0.248, "band_gap_with_spin_orbit_eV": 0.0, "states_at_fermi_level_with_spin_orbit_per_eV_per_atom": 0.86, "dimensions_of_bonding": 3, "is_polar": false, "nearest_neighbours_Å": {"Pd–Ga": 2.72, "Pd–Pd": 2.74, "Pd–Sn": 2.75}, "neighbours": {"Pd1, Pd2 and Pd4": "12 Pd at 2.76 to 2.82 Å [cuboctahedron]", "Pd3": "8 Pd at 2.74 Å, 2 Ga at 2.82 Å and 2 Sn at 2.82 Å [cuboctahedron]", "Pd5": "1 Ga at 2.72 Å, 10 Pd at 2.74 to 2.85 Å and 1 Sn at 2.75 Å [cuboctahedron]", "Ga": "12 Pd (8 at 2.72 and 4 at 2.82 Å) [cuboctahedron]", "Sn": "12 Pd (8 at 2.75 and 4 at 2.82 Å) [cuboctahedron]"}, "shortest_distances_of_other_pairs_Å": {"Ga–Sn": 3.98}, "lowest_mixture_of_other_formulas": [{"formula": "Pd13Sn2", "space_group": "P-1", "share_of_atoms": 0.469, "formation_energy_eV_per_atom": -0.291, "structure_is_from": "OQMD"}, {"formula": "Pd5Ga", "space_group": "Pnma", "share_of_atoms": 0.375, "formation_energy_eV_per_atom": -0.351, "structure_is_by_analogy": true}, {"formula": "Pd", "share_of_atoms": 0.156}], "energy_above_that_mixture_meV_per_atom": 19}, "notes_on_the_results": {"notes": ["The relaxed crystal is itself among the listed phases, one from Alexandria.", "No lower state came from starting with parallel or opposed spins."]}, "run_times": {"relaxation_and_ground_state": ["The learned potential PET-MAD, first guess at the structure, which DFT may not use (16 atoms): 14 s on 4 vCPUs (Intel Xeon).", "r²SCAN single point, 15 runs (16 atoms): from 14 s (36 k-points, spin-polarised) to 61 s (864 k-points) on 4 vCPUs, summing to 7.7 min.", "r²SCAN single point, 5 runs (16 atoms, 150 k-points, spin-polarised, light settings): 12 to 19 s each on 16 vCPUs (AMD EPYC), summing to 80 s.", "r²SCAN relaxation, 2 runs (16 atoms, 5 steps): 26 s (150 k-points) and 93 s (864 k-points) on 4 vCPUs (AMD EPYC).", "r²SCAN single point with band energies (16 atoms, 245 k-points, bands at 100 k-points): 2.5 min on 4 vCPUs (AMD EPYC 7R43).", "r²SCAN single point with density of states (16 atoms, 72 k-points, 576-point k-mesh for the density of states): 26 s on 4 vCPUs (AMD EPYC).", "r²SCAN+SOC single point with density of states (16 atoms, 72 k-points, 576-point k-mesh for the density of states): 1.7 min on 4 vCPUs (AMD EPYC).", "Together these used 80 vCPU-minutes."]}}